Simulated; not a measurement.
{"formula": "SrCa4Se5", "space_group": "C2/m", "property": "phonon spectrum", "method": {"name": "harmonic phonons by finite displacements in r²SCAN+rVV10", "program": "The DFT code for the forces and phonopy 4.13 for the interpolation, with our own scripts for the force constants and sums", "known_error": "In our tests of r²SCAN on insulators without moments, the highest optical frequency at Γ, without any longitudinal shift, was typically 1.3% from the measured one (91 crystals) and the entropy at 298 K 1.2% (62), with nine in ten within about 6 and 4%, but one soft polar mode was 30% too low."}, "notes": ["The force constants are from frozen waves at 6 distinct wavevectors, on a superlattice that is at least 8 Å across.", "The LO–TO splitting is from Born charges and ε∞ found by perturbation theory with r²SCAN.", "The optical frequencies at Γ are without the shift of the longitudinal modes.", "On a superlattice under 10 Å across the displacements may be off by 5% or more, since it has few of the long waves on which they rest.", "The sums over the modes are given whether or not the crystal survives to each temperature, and leave out anharmonicity and thermal expansion.", "An instability between the calculated wavevectors could be missed, as could a weak one to a uniform strain.", "The Debye temperature is that of a Debye spectrum with the same mean frequency, and can lie far from the usual one, which rests on the sound waves.", "The dispersion's lines are in the reciprocal axes of the conventional cell, and run from Γ up to the wave that doubles the primitive cell. A point with * is interpolated, which is least sure for the lowest branches, and can make a real mode imaginary. At ζ = 0 the longitudinal modes have their shift for that direction. On a superlattice under 10 Å across, a low mode with * can be off by half or more, as one was in our test of HfVGe.", "Wavevectors q are in the reciprocal axes of the conventional cell.", "The remaining notes are on the crystal's structure and ground state.", "The gap in r²SCAN+rVV10 is typically 20 to 30% too narrow, by our tests."], "structure": {"cell": {"a": 14.016, "b": 4.225, "c": 10.356, "beta": 119.49}, "sites": [["Sr", "2a", 0, 0, 0], ["Ca", "4i", 0.2005, 0, 0.7968], ["Ca", "4i", 0.4012, 0, 0.5994], ["Se", "2c", 0, 0, 0.5], ["Se", "4i", 0.203, 0, 0.3069], ["Se", "4i", 0.3953, 0, 0.1047]], "relaxed_in": "r²SCAN+rVV10", "starting_structure": "a calculated one from the Alexandria database"}, "values": {"has_imaginary_modes": false, "highest_frequency_cm-1": 260, "optical_frequencies_at_gamma_cm-1": [81, 89, 94, 103, 106, 114, 117, 124, 134, 139, 142, 146, 152, 155, 156, 166, 166, 172, 176, 179, 180, 180, 183, 209, 220, 222, 230], "highest_longitudinal_frequency_at_gamma_cm-1": 260, "frequencies_at_zone_boundary_cm-1": {"q = (0, 0, 1/2)": [48, 51, 51, 56, 88, 92, 103, 110, 111, 119, 123, 123, 129, 138, 139, 144, 158, 160, 165, 170, 177, 179, 181, 185, 185, 193, 210, 237, 246, 252], "q = (1, 0, 1/2)": [61, 67, 73, 78, 80, 82, 85, 89, 107, 110, 121, 122, 135, 138, 145, 150, 159, 160, 164, 172, 175, 181, 182, 182, 182, 187, 200, 236, 248, 255], "q = (1, 0, 0)": [69, 75, 76, 83, 84, 86, 87, 92, 102, 109, 116, 123, 124, 133, 140, 142, 158, 159, 163, 165, 172, 180, 180, 182, 184, 191, 228, 240, 246, 252], "q = (1/2, 1/2, 0)": [80, 81, 97, 99, 102, 112, 115, 117, 122, 123, 128, 129, 135, 138, 144, 153, 157, 162, 162, 165, 179, 180, 180, 184, 186, 192, 202, 213, 220, 234], "q = (1/2, 1/2, 1/2)": [84, 90, 95, 101, 103, 113, 114, 117, 117, 122, 125, 127, 131, 142, 143, 146, 159, 164, 165, 175, 175, 180, 182, 186, 188, 189, 198, 205, 214, 245]}, "dispersion_cm-1": {"(ζ, 0, 0)": {"ζ = 0": [0, 0, 0, 81, 89, 94, 103, 107, 114, 117, 124, 136, 139, 142, 146, 152, 155, 156, 166, 167, 172, 176, 180, 180, 183, 209, 216, 222, 230, 259], "ζ = 1/2*": [39, 44, 65, 81, 87, 92, 92, 100, 101, 119, 121, 129, 133, 139, 141, 148, 155, 159, 161, 170, 171, 180, 180, 182, 186, 192, 215, 232, 246, 256], "ζ = 1": [69, 75, 76, 83, 84, 86, 87, 92, 102, 109, 116, 123, 124, 133, 140, 142, 158, 159, 163, 165, 172, 180, 180, 182, 184, 191, 228, 240, 246, 252]}, "(0, ζ, 0)": {"ζ = 0": [0, 0, 0, 81, 89, 94, 103, 106, 115, 117, 124, 134, 140, 142, 146, 152, 155, 156, 166, 166, 173, 176, 179, 180, 183, 209, 220, 222, 230, 258], "ζ = 1/2*": [85, 90, 90, 99, 104, 108, 112, 119, 120, 124, 126, 129, 134, 140, 146, 147, 154, 156, 167, 174, 177, 178, 185, 187, 188, 191, 191, 214, 227, 229], "ζ = 1": [69, 75, 76, 83, 84, 86, 87, 92, 102, 109, 116, 123, 124, 133, 140, 142, 158, 159, 163, 165, 172, 180, 180, 182, 184, 191, 228, 240, 246, 252]}, "(0, 0, ζ)": {"ζ = 0": [0, 0, 0, 81, 89, 94, 103, 107, 114, 117, 124, 135, 139, 142, 146, 152, 155, 156, 166, 166, 172, 179, 180, 180, 183, 204, 219, 222, 230, 259], "ζ = 1/4*": [26, 27, 47, 69, 77, 97, 106, 113, 116, 120, 123, 125, 132, 139, 141, 148, 157, 161, 163, 171, 174, 179, 180, 180, 187, 196, 213, 230, 240, 256], "ζ = 1/2": [48, 51, 51, 56, 88, 92, 103, 110, 111, 119, 123, 123, 129, 138, 139, 144, 158, 160, 165, 170, 177, 179, 181, 185, 185, 193, 210, 237, 246, 252]}}, "density_of_states": {"bin_width_cm-1": 20, "percent_of_modes": [0, 0, 2, 5, 11, 15, 14, 13, 13, 15, 5, 5, 3]}, "mean_frequency_cm-1": 147, "mean_frequency_by_element_cm-1": {"Sr": 128, "Ca": 175, "Se": 129}, "debye_temperature_of_the_mean_frequency_K": 282, "widest_gap_cm-1": 0, "zero_point_energy_meV_per_atom": 27.4, "vibrational_free_energy_meV_per_atom": {"50 K": 27, "100 K": 23, "200 K": 3, "298 K": -29, "600 K": -170, "1000 K": -416}, "vibrational_entropy_J_per_K_mol_atoms": {"50 K": 3.3, "100 K": 12.1, "200 K": 26.2, "298 K": 35.5, "600 K": 52.5, "1000 K": 65.2}, "isochoric_heat_capacity_J_per_K_mol_atoms": {"50 K": 7.9, "100 K": 17.3, "200 K": 22.6, "298 K": 23.8, "600 K": 24.7, "1000 K": 24.8}, "isochoric_specific_heat_at_298_K_J_per_g_K": 0.371, "mean_on_site_force_constant_N_per_m": {"Sr": 94, "Ca": 77, "Se": 84}, "rms_displacement_along_one_axis_at_298_K_Å": {"Sr": 0.09, "Ca": 0.096, "Se": 0.09}, "rms_displacement_along_one_axis_at_0_K_Å": {"Sr": 0.042, "Ca": 0.052, "Se": 0.043}, "rms_displacement_by_axis_at_298_K_Å": {"Sr": {"a": 0.091, "b": 0.089, "c": 0.091}, "Ca": {"a": 0.095, "b": 0.095, "c": 0.096}, "Se": {"a": 0.09, "b": 0.09, "c": 0.09}}}, "ground_state": {"method": "r²SCAN+rVV10", "program": "dft", "energy_above_hull_meV_per_atom": 9, "magnetic_order": "none"}, "notes_on_the_results": {"notes": ["The zone's boundary is listed only where a wave doubles the cell. The softest mode there has 55% of its kinetic energy on Se, 29% on Sr and 16% on Ca, and moves the atoms mostly along b. Sr moves furthest.", "The spectrum has no gap wider than 6 cm⁻¹."]}, "run_times": {"this_property": ["r²SCAN+rVV10 single point (10 atoms, 128 k-points): 21 s on 4 vCPUs (AMD EPYC).", "r²SCAN+rVV10 single point, 90 runs: from 10 s (10 atoms, 128 k-points) to 30 s (20 atoms, 64 k-points) on 16 vCPUs (AMD EPYC), summing to 31 min.", "r²SCAN DFPT permittivity and Born charges with their ground state (10 atoms, 36 k-points, further k-points of its own for the field's response): 21 s on 16 vCPUs (AMD EPYC).", "phonopy, phonon spectrum and thermal properties from given force constants (10 atoms): 3 s on 4 vCPUs (AMD EPYC).", "phonopy, phonon density of states from given force constants (10 atoms): 2 s on 4 vCPUs (AMD EPYC).", "phonopy, phonon dispersion from given force constants (10 atoms): 1 s on 4 vCPUs (AMD EPYC).", "Together these used 8.5 vCPU-hours."]}}